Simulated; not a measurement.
{"material": "amorphous Sb₃₃Ge₂₇Te₄₀", "family": "selector and phase-change alloys", "design": {"base": "Ge", "second": "Te", "second_percent": 40, "third": "Sb", "third_percent": 33, "fourth": null, "fourth_percent": 0}, "nominal_atomic_percent": {"Ge": 27.0, "Sb": 33.0, "Te": 40.0}, "method": "One cell of this glass, which learned potentials quenched from the melt and DFT then relaxed. One cell's values scatter about the glass's. The melts were cooled under a load, which was chosen to bring six trial glasses near their measured densities. So fast a quench leaves more disorder than a real glass has, and the composition may really crystallise or unmix. VASP then calculated the cells in r²SCAN+rVV10 at one k-point, without spin. A learned potential proposes how the ions follow a strain or a field, and directions in which it slides are pinned. That can leave one cell's modulus a fifth too high. The moduli are Voigt's averages, an upper bound. Neighbours are counted within 0.4 Å of the sum of their covalent radii but not across four-membered rings, and their means are over the atoms. The mean bond length averages each kind of bond's median. The formation energy is from the elements' crystals and molecules, with no correction. The electrons' responses are plain r²SCAN's. The spectrum is of independent electrons on a finer mesh, with the empty bands raised by HSE06's shift. Tauc's line is fitted where α is 100,000 to 400,000 per cm. The index is at 1550 nm, from that spectrum alone. The index leaves out the defects' absorption, below the Tauc gap or under 0.25 eV in r²SCAN. A nearly gapless cell's index can be a fifth from the others'.", "check_against_measurements": {"summary": "Against measurements on chalcogenide films and glasses, this method's mean error, and its root-mean-square error in a change, were: density 3% low and 4% (32 cases, and 1 with no value); Young's modulus 14% low and 20% (32 cases); index 7% high and 11% (18 cases); dielectric constant κ 4% high and 24% (8 cases, and 2 with no value); Tauc gap 22% low and 29% (27 cases). Over amorphous materials of all sorts, they were 1% high and 2% for 50 bond lengths, and 1% high and 13% for 53 coordination numbers. Between like materials the Tauc gap did no better than predicting no change. There were too few cases to judge dielectric constant κ. No formation energy or thermal conductivity was compared.", "properties": {"density": {"bar": "met", "least_change_taken_as_resolved": "10%"}, "Young's modulus": {"bar": "missed, with an error in a change of 20%, against a bar of 13% and 44% for predicting no change", "least_change_taken_as_resolved": "22%"}, "refractive index": {"bar": "missed, with an error in a change of 11%, against a bar of 3.5% and 22% for predicting no change", "least_change_taken_as_resolved": "13%"}, "mean bond length": {"bar": "missed, with an error in a change of 2.7% among films, against a bar of 2% and 22% for predicting no change", "least_change_taken_as_resolved": "4%"}, "mean coordination number": {"bar": "missed, with an error in a change of 13% (15% among films), against a bar of 10% and 69% for predicting no change", "least_change_taken_as_resolved": "17%"}}, "failed": {"Tauc gap, between like materials": "an error in a change of 29%, against a bar of 9% and 24% for predicting no change"}}, "atoms_in_the_cell": {"Ge": 26, "Sb": 32, "Te": 39}, "density_g_per_cm3": 5.754, "youngs_modulus_gpa": 27.648, "mean_coordination": 2.948, "mean_bond_length_angstrom": 2.762, "formation_energy_ev_per_atom": 0.07, "bulk_modulus_gpa": 19.967, "shear_modulus_gpa": 10.892, "failures": [], "structure_from_the_learned_potential": {"cubic_cell_side_angstrom": 14.505, "positions_angstrom": {"Ge": [[10.638, 3.504, 1.527], [8.038, 9.741, 9.652], [2.107, 13.459, 7.932], [0.014, 13.264, 12.522], [10.116, 2.756, 8.067], [11.776, 8.522, 4.977], [8.251, 1.139, 8.094], [13.806, 3.075, 8.289], [2.911, 2.358, 12.271], [0.987, 0.994, 5.348], [7.863, 12.153, 10.004], [12.118, 1.251, 13.988], [3.175, 8.599, 6.236], [5.425, 9.412, 6.987], [1.575, 2.904, 14.287], [5.252, 2.679, 6.827], [8.758, 11.935, 5.959], [0.653, 7.104, 8.777], [7.896, 3.801, 4.826], [8.867, 9.771, 7.313], [10.607, 11.965, 13.332], [4.527, 2.939, 3.063], [6.984, 11.647, 13.827], [5.786, 12.982, 8.978], [14.014, 11.488, 10.794], [8.349, 3.939, 2.408]], "Sb": [[11.194, 10.569, 3.325], [6.565, 2.684, 11.772], [4.213, 4.175, 10.79], [1.317, 4.992, 5.58], [4.436, 6.491, 12.583], [5.468, 8.968, 9.656], [13.691, 8.576, 12.96], [12.451, 14.016, 1.574], [12.716, 6.051, 11.92], [14.064, 10.078, 2.59], [3.008, 4.498, 1.442], [13.515, 3.632, 13.86], [0.845, 9.736, 6.932], [12.193, 1.314, 7.057], [14.458, 12.701, 3.835], [9.425, 8.244, 11.452], [5.515, 4.536, 14.374], [2.636, 11.946, 1.999], [5.87, 1.162, 9.291], [9.185, 4.994, 6.858], [5.126, 8.721, 0.619], [11.645, 7.63, 1.276], [3.816, 0.01, 1.532], [5.224, 10.628, 2.819], [1.243, 6.852, 14.14], [4.835, 10.425, 12.857], [13.655, 2.487, 10.953], [14.4, 8.103, 4.759], [10.978, 6.33, 9.534], [7.433, 8.07, 5.808], [12.003, 3.245, 4.95], [2.339, 8.864, 1.404]], "Te": [[3.515, 7.65, 3.735], [9.664, 2.066, 14.008], [3.566, 11.79, 9.634], [11.333, 8.939, 7.541], [6.004, 12.053, 6.446], [14.106, 12.634, 8.439], [12.139, 14.454, 11.685], [0.9, 5.263, 10.719], [1.513, 0.881, 10.667], [13.99, 6.046, 1.743], [5.383, 4.725, 4.835], [2.166, 11.879, 5.55], [10.617, 1.41, 3.338], [13.247, 11.698, 14.431], [6.942, 6.635, 11.169], [8.859, 9.84, 14.104], [7.128, 6.107, 1.573], [11.998, 12.403, 5.301], [10.439, 3.584, 10.519], [3.583, 0.805, 4.43], [0.038, 2.926, 3.666], [9.596, 13.364, 8.457], [6.754, 4.454, 8.292], [1.808, 2.748, 7.359], [7.361, 1.261, 5.572], [6.688, 1.989, 1.838], [11.509, 10.552, 10.858], [10.647, 6.466, 3.734], [8.114, 13.455, 12.257], [4.852, 0.714, 12.884], [8.067, 9.86, 3.732], [6.562, 12.831, 1.633], [9.851, 13.089, 1.465], [3.096, 6.404, 7.702], [10.344, 6.068, 13.871], [1.107, 9.361, 11.053], [13.395, 5.498, 7.152], [2.793, 12.178, 13.68], [1.113, 0.605, 0.832]]}}, "structure_relaxed_by_dft": {"cubic_cell_side_angstrom": 14.589, "positions_angstrom": {"Ge": [[10.749, 3.75, 1.499], [8.239, 9.825, 9.799], [2.026, 13.59, 7.931], [14.504, 13.395, 12.613], [10.144, 2.846, 8.176], [11.937, 8.709, 4.976], [8.279, 1.177, 8.184], [13.862, 3.526, 8.441], [2.778, 2.191, 12.177], [1.057, 1.0, 5.602], [7.933, 12.234, 10.21], [12.111, 1.341, 14.12], [3.304, 8.634, 6.177], [5.522, 9.313, 7.133], [1.588, 2.911, 14.218], [5.356, 2.796, 6.802], [8.712, 11.967, 5.925], [0.809, 7.256, 8.629], [8.04, 3.855, 4.839], [9.0, 9.872, 7.394], [10.595, 11.994, 13.646], [4.638, 2.918, 3.034], [7.05, 11.7, 14.016], [5.787, 12.896, 9.148], [14.063, 11.542, 10.898], [8.412, 3.989, 2.378]], "Sb": [[11.323, 10.777, 3.353], [6.461, 2.055, 11.829], [4.335, 3.849, 10.778], [1.567, 4.898, 5.51], [4.409, 6.229, 12.443], [5.642, 9.014, 9.914], [13.809, 8.497, 13.02], [12.442, 14.333, 1.742], [12.963, 6.082, 11.679], [14.253, 10.488, 2.72], [3.07, 4.447, 1.346], [13.638, 3.603, 13.566], [0.986, 9.812, 7.0], [12.342, 1.471, 7.336], [14.524, 13.043, 4.122], [9.873, 8.421, 11.486], [5.553, 4.479, 14.417], [2.605, 12.165, 2.018], [5.795, 0.992, 9.208], [9.185, 5.082, 6.971], [5.107, 8.765, 0.525], [11.859, 7.698, 1.413], [3.903, 0.1, 1.353], [4.987, 10.573, 2.809], [1.141, 6.642, 14.196], [4.88, 10.556, 12.912], [13.275, 2.304, 10.885], [14.577, 8.286, 4.737], [11.159, 6.461, 9.347], [7.586, 8.075, 5.944], [12.143, 3.232, 5.068], [2.292, 8.808, 1.201]], "Te": [[3.568, 7.635, 3.689], [9.704, 2.305, 14.078], [3.395, 11.976, 9.672], [11.541, 9.142, 7.534], [6.023, 11.982, 6.642], [14.158, 12.629, 8.496], [11.973, 14.319, 11.999], [1.031, 5.549, 10.63], [1.188, 0.832, 10.628], [14.132, 6.027, 1.885], [5.492, 4.737, 4.814], [2.241, 11.962, 5.544], [10.642, 1.511, 3.399], [13.348, 11.832, 0.011], [6.913, 6.825, 11.277], [8.82, 9.762, 14.234], [7.032, 6.11, 1.623], [12.015, 12.607, 5.392], [10.369, 3.815, 10.601], [3.573, 0.832, 4.415], [0.058, 2.767, 3.786], [9.601, 13.5, 8.609], [6.823, 4.49, 8.425], [1.803, 2.868, 7.549], [7.445, 1.326, 5.63], [6.828, 1.888, 1.898], [11.449, 10.756, 10.812], [10.72, 6.631, 3.823], [8.211, 13.548, 12.47], [4.47, 0.229, 12.828], [8.131, 9.964, 3.951], [6.554, 12.741, 1.777], [9.901, 13.315, 1.409], [3.254, 6.441, 7.657], [10.564, 6.199, 14.083], [1.036, 9.388, 11.05], [13.726, 5.761, 6.783], [2.363, 11.503, 13.848], [1.177, 0.577, 0.603]]}}, "run_times": ["melt and quench on a learned NEP in LAMMPS, and an anneal on PET-MAD-S 1.6, 6 runs (97 to 103 atoms): 965 to 1,446 s each on 4 vCPUs (AMD EPYC).", "r²SCAN+rVV10 relaxation in VASP, 6 runs (97 to 103 atoms): 355 to 1,569 s each on 16 vCPUs (AMD EPYC, Intel Xeon).", "r²SCAN response to a field in VASP, with no result, 3 runs: 54 to 4,893 s each on 16 vCPUs (Intel Xeon).", "r²SCAN+rVV10 elastic constants in VASP, 6 runs (97 to 103 atoms): 533 to 1,162 s each on 16 vCPUs (AMD EPYC, Intel Xeon).", "HSE06 levels in VASP, 4 runs (97 to 103 atoms): 132 to 245 s each on 16 vCPUs (AMD EPYC, Intel Xeon).", "r²SCAN optical spectrum in VASP, 4 runs (97 to 103 atoms): 394 to 765 s each on 16 vCPUs (AMD EPYC, Intel Xeon).", "r²SCAN response to a field in VASP (97 atoms): 6,212 s on 16 vCPUs (AMD EPYC)."]}